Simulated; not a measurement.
{"formula": "LaCuTeS", "space_group": "P2_1/c", "property": "point defect", "of": {"defect": "N on Te's site"}, "method": {"name": "HSE06 supercell at one k-point, with the atoms held where r²SCAN left them after a search in PBEsol, and corrected for its size", "program": "VASP 6.6.1, with our DFT code for the band gap and the permittivities, and pydefect 0.10.1 for the correction", "known_error": "Only two deep acceptors' levels were checked, which were 0.06 and 0.13 eV deeper than measured."}, "notes": ["Charges from +1 to −1 were calculated, in a supercell of 48 atoms whose images lie 10.2 Å apart. There, at one mean-value k-point, away from Γ, VASP relaxed nine defect structures with PBEsol, and then, with r²SCAN, the best at each charge that the defect held. A relaxation stops, often at its first step in the second functional, once it is predicted to gain under 4 meV more in the first or 8 meV in the second, and that gain is counted. One that runs out of steps may have up to 50 meV left. The size correction (after Kumagai and Oba) uses a static permittivity of 20 to 26 by axis.", "Only the nearest neighbours are listed, so longer bonds may be left out.", "A shallow level's depth isn't the hybrid's own, since the model takes its mass and permittivity from the study in r²SCAN.", "The remaining notes are on the crystal's structure and ground state.", "r²SCAN puts Cu's and Ag's filled d levels too high, so such a compound's gap is typically 0.6 to 1.1 eV too narrow, and can close.", "With spin–orbit coupling a gap in r²SCAN is usually too narrow, so it needn't be nearer the real one than the gap without."], "caution": "Some of these results are doubtful; see the notes after them.", "structure": {"cell": {"a": 6.514, "b": 7.792, "c": 7.512, "beta": 94.69}, "sites": [["La", "4e", 0.1428, 0.0292, 0.2765], ["Cu", "4e", 0.4289, 0.6541, 0.4564], ["Te", "4e", 0.3805, 0.1088, 0.7228], ["S", "4e", 0.0948, 0.7277, 0.4999]], "relaxed_in": "r²SCAN", "starting_structure": "a measured one from the Crystallography Open Database"}, "values": {"host_band_gap_eV": 1.07, "stable_charges": [0, -1], "transition_levels": [{"charges": "0/-1", "above_valence_band_eV": 0.01, "below_conduction_band_eV": 1.05, "kind": "shallow acceptor"}]}, "ground_state": {"method": "r²SCAN", "program": "our DFT code", "energy_above_hull_meV_per_atom": 0, "magnetic_order": "none"}, "notes_on_the_results": {"notes": ["VASP then ran HSE06 on three of the defect's structures and on the perfect cell, with the atoms held. Those are the states that were stable in r²SCAN or might become so, and the hybrid hasn't tested any other charge. The valence-band top is the perfect cell's highest level, moved by r²SCAN's step from its k-point to the true top, and the gap of 1.1 eV is HSE06's by our DFT code. These values leave out spin–orbit coupling, which narrows the ground state's gap by 0.14 eV.", "As the Fermi level rises through the gap, the defect's charge goes from 0 to −1. (0/−1) is shallow: no deeper state of its hole was found, and a hydrogen-like model with a calculated band mass of 0.53 free-electron masses binds it by roughly 0.015 eV. No positive state was found to be stable in the gap (though the crossing (+1/−1) lies only 0.01 eV inside the valence band).", "Counting from the valence-band top, the study from r²SCAN's energies, in the same gap, has (0/−1) shallow, about 0.015 eV from the valence-band top by a hydrogen-like model.", "At a charge of −1, it has 3 Cu at 1.86 to 2.05 Å and 2 La at 2.48 to 2.58 Å, where Te had 3 Cu at 2.64 to 2.70 Å and 4 La at 3.26 to 3.63 Å (of which 2 La are now 4.21 to 4.30 Å away), and lies 0.7 Å off the site, and one Cu atom has moved 1.6 Å towards the defect's site.", "In HSE06 some of the charge is in a band at a charge of 0, so that state is left out.", "Much of the conduction-band bottom lies on La, whose 4f levels r²SCAN misplaces, so the defect's levels are less sure than usual.", "These further numbers aren't settled. A state at a charge of 0 isn't counted, since some of the charge is in a band. If it is counted, then by HSE06's own states, at +1, 0 and −1, (0/−1) lies 0.10 eV inside the valence band. The energy of so spread a hole depends on the cell. At its one k-point, the perfect crystal's highest filled level lies 0.26 eV below the valence-band top, and the hole gains up to 0.11 eV by exchange with itself."]}, "run_times": {"this_property": ["Our DFT code, r²SCAN single point (16 atoms, 24 k-points): 17 s on 4 vCPUs (AMD EPYC).", "Our DFT code, HSE06 single point, 2 runs (16 atoms, 48 k-points): 2.9 min each on 32 vCPUs (AMD EPYC).", "Our DFT code, r²SCAN single point with band energies (16 atoms, 54 k-points, bands at 4 k-points): 23 s on 4 vCPUs (AMD EPYC).", "Our DFT code, r²SCAN DFPT Γ-point phonons, permittivity and Born charges with their ground state (16 atoms, 112 k-points, further k-points of its own for the field's response): 10 min on 16 vCPUs (AMD EPYC).", "pydefect, finite-size charge corrections, 10 runs: 2 to 3 s each on 4 vCPUs, summing to 24 s.", "Its runs, timed or not, include those on the perfect crystal, and the semilocal search for the defect's structures."]}}